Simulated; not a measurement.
{"material": "amorphous SiO₂/largely crystalline HfO₂ with an oxide layer of 50% Dy and 50% Hg", "family": "dipole layers between amorphous silica and largely crystalline hafnia", "design": {"dopant": "Hg", "codopant": "Dy", "share": 50}, "added_cations_1e14_per_cm2": {"Dy": 3.63, "Hg": 3.63}, "method": "Learned potentials made this structure. NEP89 quenched the two films, and PET-MAD relaxed them, and then, with every mass set to 25 u, melted the middle of the stack at 5000 K, held it at 3200 K for 4.5 ps, cooled it to 1400 K in 9 ps and then to 100 K, and relaxed it. r²SCAN in our DFT code at 500 eV (PAW, Γ point, dipole correction) then relaxed it for up to 12 steps, towards 0.12 eV/Å. Atoms tagged 0 stayed where the potentials put them, and those tagged 2 moved as one body. The undoped stacks' and crystalline oxides' values were calculated beforehand in our DFT code, with the same PAW files. A threshold shift is the vacuum step of a blank, which is the same stack with a layer of HfO₂, less this stack's. The learned potential is poor for open 4f shells, so it melted Y in place of Dy, and only the DFT relaxation tells the two apart. There Dy is trivalent, with its 4f electrons held in the core, so their levels are left out of the gap.", "check_against_measurements": "This method missed its check: for six elements, differences between mean shifts were 0.32 V off, where 0.25 was allowed and predicting no change gives 0.44. That supports a large change's direction, and not its size. The other quantities are unchecked. Measured with Dy alone, in other stacks: about −0.25 V from a 1 nm cap, of which an unknown share reached the interface (Van Elshocht et al., Journal of Vacuum Science and Technology B 27, 209, 2009). No measured shift was compared for Hg.", "limits": "There is no silicon channel, gate metal or fixed charge, and the layer was put at the interface by hand. The potentials have no explicit long-range electrostatics. PET-MAD's energies favour large dipoles more than r²SCAN's do, so it probably exaggerates differences between layers. The slab's free faces can set its gap. The melt's height is fixed by an assumed volume for each oxide, which the added thickness mostly repeats.", "note": "This is one small glass. Its step scatters from glass to glass by 0.6 to 1.2 V, depending on the layer, so only the mean of many is a prediction. A state's shares are as our DFT code divides it among the atoms, and another division would give other shares.", "caution": "Some of these results are doubtful; see the notes after them.", "zero_of_the_shifts": "The blank only adds HfO₂ to HfO₂, which should shift nothing, yet its vacuum step lies 0.26 ± 0.05 V from that of the stack with no layer, for an unknown cause. So the zero of these shifts is unsure by about that much, and those from the blank were mostly more negative than the measured ones.", "left_out_of_the_mean_because": "the gap was under 0.2 eV", "r2SCAN": {"vacuum_step_hafnia_less_silica_eV": -1.065, "slab_gap_eV": 0.024, "highest_filled_state_shares": {"Si": 0.02, "O": 0.84, "Hf": 0.01, "Dy": 0.01, "Hg": 0.12}, "lowest_empty_state_shares": {"Si": 0.01, "O": 0.9, "Hf": 0.02, "Dy": 0.01, "Hg": 0.06}, "threshold_shift_V": -0.176, "largest_force_left_eV_per_angstrom": 0.108, "dopants": {"Dy": {"effective_coordination_number": 5.58, "oxygen_bond_angstrom": 2.271, "share_of_its_oxygens_on_Si": 0.38, "share_of_its_oxygens_on_Hf": 0.71}, "Hg": {"effective_coordination_number": 2.26, "oxygen_bond_angstrom": 2.163, "share_of_its_oxygens_on_Si": 0.64, "share_of_its_oxygens_on_Hf": 0.36}}, "Si_O_Si_bridges": 40, "oxygens_on_one_Si": 16, "O_O_bonds": 0}, "structure_from_the_learned_potentials": {"cell_angstrom": [10.5, 10.5, 29.0], "elements": "Si Si O O O O Si Si O Si Si Si O O Si O O O O O Si Si Si O Si Si O O Si Si O Si O O O O O Si Si O O O O O O O O O O O Si O Si O O O Si O O O Si O O O O O O O O Si Si O O O O O Hf Hf Hf O O O Hf O O O O O Hf O Hf O Hf O O O O Hf O O Hf O Hf Hf Hf O O Hf Hf O Hf O O O O O Hf O O O O O Hf Hf Hf O Hf O Hf O O O O O O Hf O O O O O Hf O Hf O O O Dy Dy Dy Hg O O O O O Hg O Dy O Hg Hg", "tags": "111011101000100000101010100111110001000011100110010010100101111001100101112111111212122221212121122212221112112222121112212121122211112222221121111111111111111111", "positions_angstrom": [[1.677, 0.413, 12.226], [7.926, 1.212, 9.117], [2.385, 5.789, 9.544], [2.651, 1.291, 7.152], [1.736, 9.778, 13.377], [5.86, 8.843, 12.21], [4.47, 7.938, 12.168], [8.625, 1.405, 6.043], [6.332, 7.71, 18.256], [2.862, 2.906, 7.083], [1.826, 6.92, 8.436], [10.411, 3.842, 5.993], [5.818, 5.144, 13.854], [6.499, 3.457, 7.316], [7.624, 4.631, 7.36], [4.256, 3.054, 6.161], [7.015, 5.874, 6.536], [8.949, 10.359, 5.62], [7.446, 6.822, 12.482], [7.37, 8.236, 5.494], [9.633, 1.88, 11.362], [3.783, 0.12, 7.19], [3.542, 4.564, 9.749], [3.461, 9.398, 6.159], [7.339, 8.289, 11.763], [7.291, 8.768, 8.701], [8.755, 1.414, 7.686], [8.534, 4.775, 14.53], [8.755, 5.872, 15.687], [6.712, 4.121, 9.895], [8.538, 2.387, 12.413], [6.219, 5.719, 12.431], [2.096, 7.242, 5.29], [6.136, 8.044, 7.811], [7.091, 1.838, 5.557], [4.978, 6.45, 11.684], [9.135, 4.276, 6.906], [0.604, 6.722, 5.777], [6.324, 7.329, 6.347], [3.176, 3.6, 8.541], [2.734, 1.607, 12.616], [0.186, 1.006, 12.242], [7.036, 2.515, 9.643], [7.843, 4.937, 8.924], [9.776, 2.42, 5.411], [7.445, 8.071, 10.142], [1.622, 8.348, 9.179], [1.421, 3.504, 6.576], [3.222, 7.095, 7.612], [10.405, 2.94, 10.399], [3.409, 7.758, 6.134], [8.639, 8.682, 7.742], [7.357, 2.726, 18.922], [4.869, 7.239, 5.625], [3.624, 8.473, 10.896], [10.0, 7.893, 5.512], [8.78, 8.806, 6.093], [2.031, 10.472, 10.686], [7.026, 10.352, 8.949], [5.185, 4.67, 9.571], [3.652, 2.985, 12.481], [6.636, 1.424, 18.2], [6.909, 4.551, 11.464], [5.224, 0.85, 6.965], [3.758, 9.966, 8.651], [8.919, 2.825, 19.27], [3.756, 7.812, 13.596], [0.204, 5.249, 5.156], [0.657, 6.54, 7.394], [2.782, 9.337, 9.834], [5.748, 2.313, 6.444], [8.971, 0.849, 10.269], [1.234, 4.45, 18.182], [4.087, 0.675, 17.816], [7.993, 2.523, 23.838], [5.339, 2.885, 15.626], [7.694, 6.141, 18.294], [4.962, 4.373, 19.63], [4.932, 7.788, 19.672], [3.83, 9.561, 19.826], [2.165, 9.297, 16.23], [2.743, 6.028, 23.832], [10.285, 7.74, 19.704], [10.434, 2.526, 23.781], [9.14, 9.464, 20.153], [7.995, 6.022, 23.833], [2.736, 9.527, 23.836], [10.388, 7.779, 21.824], [9.139, 7.775, 23.411], [1.254, 7.697, 18.227], [6.552, 9.523, 22.311], [0.913, 2.532, 20.141], [9.14, 0.772, 23.413], [1.052, 6.03, 20.234], [7.666, 4.27, 22.022], [6.283, 6.02, 20.153], [6.719, 4.144, 18.38], [3.886, 0.774, 23.411], [5.138, 0.773, 21.826], [7.668, 0.771, 22.025], [3.775, 4.132, 15.506], [5.139, 7.772, 21.824], [3.886, 7.776, 23.408], [3.889, 4.275, 23.413], [10.337, 0.644, 19.616], [6.368, 9.663, 20.058], [6.819, 9.715, 16.733], [1.303, 6.028, 22.305], [7.825, 9.531, 18.507], [3.764, 6.063, 19.724], [6.553, 6.022, 22.31], [7.667, 7.774, 22.023], [5.138, 4.274, 21.828], [10.39, 0.774, 21.825], [1.124, 9.466, 20.104], [10.435, 6.027, 23.778], [2.513, 6.056, 18.026], [8.9, 7.864, 18.195], [1.323, 0.659, 18.224], [2.416, 7.779, 22.017], [2.418, 0.778, 22.02], [3.192, 3.825, 11.13], [6.552, 2.52, 22.311], [5.794, 0.958, 16.22], [1.3, 9.528, 22.306], [9.122, 0.431, 18.093], [4.99, 0.792, 19.632], [10.431, 9.528, 23.781], [1.303, 2.527, 22.308], [2.741, 2.527, 23.837], [2.536, 2.682, 16.029], [9.967, 6.937, 15.168], [9.058, 5.909, 19.798], [6.425, 2.556, 20.27], [5.177, 9.523, 23.779], [9.14, 4.272, 23.409], [5.183, 2.523, 23.785], [5.185, 6.027, 23.784], [7.988, 9.524, 23.844], [2.417, 4.276, 22.022], [3.95, 2.566, 19.83], [10.391, 4.356, 19.665], [10.389, 4.273, 21.823], [2.416, 9.45, 18.246], [2.83, 6.028, 15.992], [3.935, 4.392, 17.81], [3.138, 3.955, 13.68], [5.512, 8.127, 16.124], [7.003, 3.214, 13.764], [2.429, 2.533, 18.219], [2.713, 0.694, 15.129], [5.189, 2.615, 12.575], [7.358, 1.354, 14.99], [9.111, 5.232, 17.161], [8.559, 9.163, 12.329], [3.865, 7.856, 17.836], [8.076, 0.045, 13.678], [7.332, 6.64, 16.143], [1.853, 7.9, 14.712], [4.776, 10.093, 15.262], [0.149, 4.771, 11.227], [10.015, 6.251, 13.139]]}, "structure_after_r2SCAN": {"cell_angstrom": [10.5, 10.5, 29.0], "elements": "Si Si O O O O Si Si O Si Si Si O O Si O O O O O Si Si Si O Si Si O O Si Si O Si O O O O O Si Si O O O O O O O O O O O Si O Si O O O Si O O O Si O O O O O O O O Si Si O O O O O Hf Hf Hf O O O Hf O O O O O Hf O Hf O Hf O O O O Hf O O Hf O Hf Hf Hf O O Hf Hf O Hf O O O O O Hf O O O O O Hf Hf Hf O Hf O Hf O O O O O O Hf O O O O O Hf O Hf O O O Dy Dy Dy Hg O O O O O Hg O Dy O Hg Hg", "tags": "111011101000100000101010100111110001000011100110010010100101111001100101112111111212122221212121122212221112112222121112212121122211112222221121111111111111111111", "positions_angstrom": [[1.792, 0.498, 12.177], [7.936, 1.212, 9.107], [2.414, 5.801, 9.534], [2.651, 1.291, 7.152], [1.906, 9.84, 13.29], [6.031, 9.038, 11.994], [4.65, 8.128, 12.082], [8.625, 1.405, 6.043], [7.094, 7.996, 17.877], [2.862, 2.906, 7.083], [1.826, 6.92, 8.436], [10.411, 3.842, 5.993], [5.906, 5.292, 13.817], [6.499, 3.457, 7.316], [7.624, 4.631, 7.36], [4.256, 3.054, 6.161], [7.015, 5.874, 6.536], [8.949, 10.359, 5.62], [7.471, 6.946, 12.49], [7.37, 8.236, 5.494], [9.844, 1.968, 11.157], [3.783, 0.12, 7.19], [3.568, 4.59, 9.708], [3.461, 9.398, 6.159], [7.477, 8.359, 11.671], [7.291, 8.768, 8.701], [8.755, 1.414, 7.686], [8.889, 4.993, 14.129], [9.298, 6.105, 15.221], [6.719, 4.131, 9.876], [8.774, 2.676, 12.098], [6.267, 5.854, 12.355], [2.096, 7.242, 5.29], [6.136, 8.044, 7.811], [7.091, 1.838, 5.557], [5.057, 6.599, 11.606], [9.135, 4.276, 6.906], [0.604, 6.722, 5.777], [6.324, 7.329, 6.347], [3.176, 3.6, 8.541], [2.852, 1.706, 12.602], [0.3, 1.112, 12.172], [7.045, 2.518, 9.656], [7.843, 4.937, 8.924], [9.776, 2.42, 5.411], [7.561, 8.015, 10.089], [1.635, 8.345, 9.206], [1.421, 3.504, 6.576], [3.222, 7.095, 7.612], [10.661, 2.959, 10.174], [3.409, 7.758, 6.134], [8.639, 8.682, 7.742], [8.16, 2.991, 18.52], [4.869, 7.239, 5.625], [3.648, 8.576, 10.913], [10.0, 7.893, 5.512], [8.78, 8.806, 6.093], [2.076, 10.566, 10.631], [7.026, 10.352, 8.949], [5.21, 4.697, 9.542], [3.742, 3.102, 12.462], [7.435, 1.665, 17.832], [6.923, 4.646, 11.435], [5.224, 0.85, 6.965], [3.758, 9.966, 8.651], [9.733, 3.064, 18.862], [4.136, 8.039, 13.588], [0.204, 5.249, 5.156], [0.657, 6.54, 7.394], [2.782, 9.371, 9.818], [5.748, 2.313, 6.444], [9.056, 0.885, 10.213], [1.982, 4.689, 17.82], [4.843, 0.913, 17.518], [8.849, 2.817, 23.453], [6.032, 3.157, 15.457], [8.455, 6.422, 17.893], [5.792, 4.652, 19.279], [5.749, 8.059, 19.343], [4.642, 9.845, 19.54], [2.909, 9.545, 15.966], [3.599, 6.322, 23.446], [11.058, 8.012, 19.305], [11.291, 2.82, 23.396], [9.929, 9.758, 19.716], [8.851, 6.316, 23.448], [3.592, 9.821, 23.45], [11.244, 8.073, 21.439], [9.996, 8.069, 23.026], [1.986, 7.998, 17.808], [7.409, 9.817, 21.925], [1.732, 2.803, 19.756], [9.996, 1.066, 23.028], [1.9, 6.326, 19.788], [8.522, 4.564, 21.636], [7.129, 6.302, 19.746], [7.52, 4.403, 17.983], [4.743, 1.068, 23.026], [5.995, 1.067, 21.441], [8.524, 1.065, 21.64], [4.456, 4.479, 15.218], [5.995, 8.066, 21.439], [4.743, 8.07, 23.023], [4.745, 4.569, 23.027], [11.13, 0.955, 19.228], [7.188, 9.938, 19.668], [7.483, 9.955, 16.338], [2.159, 6.322, 21.92], [8.558, 9.789, 18.073], [4.594, 6.327, 19.44], [7.409, 6.316, 21.924], [8.523, 8.068, 21.638], [5.995, 4.568, 21.443], [11.246, 1.068, 21.44], [1.924, 9.746, 19.722], [11.292, 6.321, 23.393], [3.244, 6.314, 17.838], [9.662, 8.139, 17.781], [2.109, 0.946, 17.863], [3.273, 8.073, 21.631], [3.274, 1.072, 21.634], [3.274, 3.846, 11.092], [7.408, 2.814, 21.926], [6.408, 1.23, 15.966], [2.156, 9.822, 21.92], [9.92, 0.656, 17.685], [5.813, 1.069, 19.325], [11.287, 9.822, 23.395], [2.16, 2.821, 21.922], [3.598, 2.821, 23.451], [3.342, 2.848, 15.717], [10.493, 7.121, 14.62], [9.882, 6.178, 19.35], [7.263, 2.841, 19.882], [6.034, 9.817, 23.393], [9.996, 4.566, 23.023], [6.04, 2.817, 23.399], [6.042, 6.321, 23.399], [8.844, 9.818, 23.458], [3.274, 4.57, 21.636], [4.785, 2.85, 19.47], [11.181, 4.607, 19.319], [11.246, 4.567, 21.437], [3.214, 9.748, 18.01], [3.442, 6.278, 15.768], [4.683, 4.699, 17.473], [3.314, 4.192, 13.591], [6.078, 8.36, 15.814], [7.399, 3.421, 13.572], [3.223, 2.821, 17.916], [3.218, 0.848, 14.932], [5.294, 2.753, 12.641], [7.958, 1.582, 14.673], [9.772, 5.497, 16.663], [8.803, 9.105, 12.197], [4.597, 8.124, 17.564], [8.517, 0.114, 13.477], [7.927, 6.906, 15.748], [2.237, 7.993, 14.671], [5.414, 10.355, 14.967], [0.044, 4.893, 10.808], [10.222, 6.778, 12.465]]}, "notes_on_the_results": {"known_limit": "Where our DFT code holds a lanthanide's 4f shell in the core, it uses pslibrary's PAW files with an added f projector. That projector was set by agreement with VASP, so a repeat in VASP isn't wholly independent. "}, "run_times": ["melt and quench of 2 cells with the learned potential PET-MAD, 64 runs (162 atoms): 2,277 to 5,205 s each on 4 vCPUs (AMD EPYC, Intel Xeon).", "r²SCAN relaxation in our DFT code, 122 runs (162 atoms): 187 to 1,549 s each on 16 vCPUs (AMD EPYC, Intel Xeon).", "HSE06 single point in our DFT code, 3 runs (162 atoms): 560 to 1,473 s each on 16 vCPUs (AMD EPYC, Intel Xeon)."]}